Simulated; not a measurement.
{"formula": "Zn3PBr2Cl", "space_group": "Pm", "property": "Bader charges", "method": {"name": "r²SCAN+rVV10, with Bader's analysis of the density", "program": "our DFT code", "known_error": "In our tests on over 100 crystals, our DFT code's and VASP's mean charges of an element differed by 0.01 e in the median, and by about 0.3 e at most, in perchlorates, where our DFT code's match a calculation with all the electrons."}, "notes": ["Sites are numbered by element in the order of the structure's list, and are given only where an element's atoms differ by 0.05 e or more.", "A Bader charge is not an oxidation state: in a salt it's usually smaller, and in an alloy it also counts how the atoms share the space.", "Our own script averages the atoms' charges, and gives any maximum of the density on a bond between two like atoms of a non-metal or metalloid to those atoms.", "The remaining notes are on the crystal's structure and ground state.", "The gap in r²SCAN+rVV10 is typically 20 to 30% too narrow, by our tests."], "structure": {"cell": {"a": 6.469, "b": 3.983, "c": 6.819, "beta": 91.1}, "sites": [["Zn", "1a", 0, 0, 0], ["Zn", "1a", 0.4886, 0, 0.737], ["Zn", "1b", 0.0393, 0.5, 0.5706], ["P", "1a", 0.1397, 0, 0.6987], ["Br", "1b", 0.1242, 0.5, 0.2018], ["Br", "1b", 0.639, 0.5, 0.5498], ["Cl", "1a", 0.6482, 0, 0.04]], "relaxed_in": "r²SCAN+rVV10", "starting_structure": "a calculated one, made by putting other elements into a structure from the Materials Project or the Crystallography Open Database and relaxing it with the learned potential PET-OMat"}, "values": {"mean_charges_e": {"Zn": 0.86, "P": -0.86, "Br": -0.55, "Cl": -0.61}, "charges_of_unlike_sites_e": {"Zn1": 0.9, "Zn2": 0.91, "Zn3": 0.76}, "mean_basin_volumes_Å3": {"Zn": 14.7, "P": 27.1, "Br": 35.5, "Cl": 32.9}}, "ground_state": {"method": "r²SCAN+rVV10", "program": "our DFT code", "energy_above_hull_meV_per_atom": 0, "magnetic_order": "none"}, "run_times": {"this_property": ["Our DFT code, r²SCAN+rVV10 single point with Bader charges (7 atoms, 216 k-points): 52 s on 4 vCPUs (Intel Xeon)."]}}